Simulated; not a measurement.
{"formula": "AgSeF6", "space_group": "Fm-3m", "property": "relaxed structure and formation energy", "method": {"name": "r²SCAN", "program": "dft", "known_error": "On oxides and halides in our tests, it missed measured formation enthalpies by 0.07 eV per atom and volumes by 1% on average. Its competing phases and elements may have used any of our builds. Put on one zero, their energies agreed within 0.13 meV per atom in nine of ten, but about one magnetic run in fifty ended in another state."}, "notes": ["A learned potential took the relaxation's first steps, and DFT finished it. No distortion of lower symmetry was looked for, except any that an order of spins or orbitals brings, so the crystal may be unstable against one.", "The hull is built from a list of measured and predicted phases of these elements, in the same method. Most of those were relaxed by a learned potential and then loosely by DFT, which in a few left the potential's cell as it was.", "In our tests the cohesive energies of 22 transition metals missed by 0.4 eV per atom on average, and a compound carries its elements' errors in proportion.", "The states at the Fermi level are averaged over about 0.1 eV.", "The formation energy is relative to fcc Ag, trigonal Se and F₂ molecules."], "caution": "Some of these results are doubtful; see the notes after them.", "values": {"formation_energy_eV_per_atom": -1.553, "energy_above_hull_meV_per_atom": 74, "cohesive_energy_eV_per_atom": 2.89, "band_gap_eV": 0.0, "states_at_fermi_level_per_eV_per_atom": 0.16, "unenhanced_sommerfeld_coefficient_mJ_per_K2_per_mol_of_atoms": 0.37, "density_g_per_cm3": 3.51, "volume_Å3_per_atom": 17.8, "magnetic_order": "none", "dimensions_of_bonding": 3, "is_polar": false, "nearest_neighbours_Å": {"Se–F": 1.86, "Ag–F": 2.28}, "neighbours": {"Ag": "6 F at 2.28 Å [AgF₆ octahedron]", "Se": "6 F at 1.86 Å [SeF₆ octahedron]", "F": "1 Se at 1.86 Å and 1 Ag at 2.28 Å (Se–F–Ag 180°)"}, "lowest_mixture_of_other_formulas": [{"formula": "AgSeF5", "space_group": "Pnma", "share_of_atoms": 0.5, "formation_energy_eV_per_atom": -1.623, "structure_is_by_analogy": true}, {"formula": "SeF6", "space_group": "R-3", "share_of_atoms": 0.375, "formation_energy_eV_per_atom": -1.76, "structure_is_by_analogy": true}, {"formula": "Ag3F4", "space_group": "I-42d", "share_of_atoms": 0.125, "formation_energy_eV_per_atom": -1.241, "structure_is_by_analogy": true}], "energy_above_that_mixture_meV_per_atom": 74}, "structure": {"cell": {"a": 8.29}, "sites": [["Ag", "4a", 0, 0, 0], ["Se", "4b", 0.5, 0.5, 0.5], ["F", "24e", 0.2751, 0, 0]], "relaxed_in": "r²SCAN", "before_relaxation": {"source": "a calculated one from the Alexandria database", "space_group": "C2/m", "cell": {"a": 8.052, "b": 6.332, "c": 5.314, "beta": 113.83}, "sites": [["Ag", "2a", 0, 0, 0], ["Se", "2d", 0, 0.5, 0.5], ["F", "4i", 0.2538, 0, 0.4426], ["F", "8j", 0.0551, 0.2889, 0.7729]]}}, "notes_on_the_results": {"notes": ["The crystal's relaxation moved far from the starting structure.", "The crystal's relaxation began in space group C2/m with 8 atoms in the primitive cell, and ended within 0.03 Å of the higher symmetry of space group Fm-3m.", "Through its 6 F, Ag shares corners with 6 Se. Through its 6 F, Se shares corners with 6 Ag.", "Another structure of this formula, one from Alexandria in space group P312, lies 12 meV per atom above the crystal.", "No lower state came from starting with parallel or opposed spins.", "In our runs, under 1% of the halogen-rich crystals that began from a measured structure were metals without moments. So the real crystal may distort, split its valences or take moments, and have a gap, though HSE06 seldom opened one in such a metal's own structure."]}, "run_times": {"relaxation_and_ground_state": ["The learned potential PET-MAD, first guess at the structure, which DFT may not use (8 atoms): 12 s on 4 vCPUs (AMD EPYC).", "r²SCAN single point, 6 runs (8 atoms): from 5 s (6×6×6 k-mesh, light settings) to 15 s (200 k-points, spin-polarised, light settings) on 4 vCPUs, summing to 65 s.", "r²SCAN single point, 5 runs (16 atoms, spin-polarised, light settings): from 4 s (108 k-points) to 9 s (100 k-points) on 16 vCPUs (AMD EPYC), summing to 35 s.", "r²SCAN relaxation, 4 runs (8 atoms): from 10 s (300 k-points, 5 steps) to 34 s (320 k-points, spin-polarised, 12 steps) on 16 vCPUs (AMD EPYC), summing to 80 s.", "r²SCAN single point with band energies (8 atoms, 300 k-points, bands at 400 k-points): 11 s on 16 vCPUs (AMD EPYC).", "Together these used 39 vCPU-minutes."]}}